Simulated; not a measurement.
{"fragment": "Rh(cyclo[CCHCHCHCH])(CO)2", "formula": "RhC7H4O2", "face": "Rh(111)", "about": "Part of a network of reactions for the thermal atomic layer deposition of Rh on itself. The slab was cut from the crystal at rev-vdW-DF2's lattice (a = 3.811 Å), and is 6.6 Å thick, with its lowest 50% of atoms held. In rev-vdW-DF2's tests of this slab with Cl, CO and an adatom, a finer k-mesh than the energies' moved an energy of adsorption by up to 0.01 eV (0.6%), a wider cell (where the site was the same) by 0.04 eV (2.1%), and more held layers by 0.06 eV (3.0%), where the percentages are of those energies' mean size. The clean slab has no moment in rev-vdW-DF2, but r²SCAN+rVV10 has a magnetic state that is 3 meV an atom lower, which isn't used.", "method": "Plane-wave PAW DFT. rev-vdW-DF2 made the structures and vibrations, from starts that learned potentials proposed, and r²SCAN+rVV10, optB88-vdW and RPBE are single points on those structures. optB88-vdW is close kin to rev-vdW-DF2, so their agreement shows little, and RPBE has no dispersion, so it binds large fragments too weakly. A star marks what is adsorbed. Each fragment is alone in its cell on a clean face, where a film that grows is crowded and rough. Energies are electronic, with no zero-point energy unless they say so. The slab is Rh100, with its lowest 50 atoms held, in a cell of 1.57 nm² by 22.5 Å, with a dipole correction. Its k-mesh is 2×2 shifted for structures and 3×3 for energies, which are extrapolated from a Gaussian smearing of 0.2 eV. Each energy had a search for lower electronic states. rev-vdW-DF2's also tested for a magnet, and the other methods have spin only where it found one. Free molecules and solids were relaxed in rev-vdW-DF2 too, in cells and meshes of their own, and each method has one cutoff for them and the slab. Atoms count as bonded within 1.22 times the sum of their covalent radii plus 0.1 Å, and hollows of different stacking aren't told apart. Wavenumbers are with the slab held still, so by the reduced mass the stretch of a bond to one of its atoms is too low, by up to about half where that atom is much the lighter.", "search": "The learned potential PET-MAD relaxed 112 starts, which were made by docking it at random sites. It then tried 96 changes to the lowest. Another learned potential relaxed 144 more starts. DFT relaxed 4 of the proposed structures.", "known_errors": ["Against 9 binding energies of H, O and small molecules on Ru, Rh and Ir, derived from measurements, the mean absolute error was 0.33 eV (29% of the mean size) in rev-vdW-DF2, 0.49 (43%) in r²SCAN+rVV10, 0.33 (29%) in optB88-vdW and 0.29 (25%) in RPBE. In rev-vdW-DF2, all of them were too strong. RPBE's error is mostly that of NH₃ and two alkanes, which it binds too weakly or not at all. In rev-vdW-DF2, 7 differences between them of over 0.2 eV (0.61 on average) were 25% off, and 100% had the right sign. So rev-vdW-DF2 missed our pass mark (0.2 eV and 25%, with differences under 50% off and 85% right in sign). Trends between faces are barely tested. No measured case had a halogen, a precursor or a large ligand, or was on Mo or a compound.", "In all 26 whole reactions that were checked against tabulated enthalpies (of metal halides, carbonyls and RuO₄), all four methods put the way from the gaseous precursor to the film too far uphill, by a mean 1.6 to 1.9 eV a molecule (47% to 57% of the mean size). Their spread doesn't show this error, and how it's shared among the steps is unknown.", "A random 75 early fragments were searched again, about three times as hard and from another seed. In rev-vdW-DF2 that found a state over 0.1 eV lower (3% of a mean formation energy) in 6 of them, by at most 0.8 eV. The larger ones among them had had about 50 to 65 starts on PET-MAD, where later ones have 112."], "first_starts_that_became_something_else_on_PET-MAD": {"Rh(cyclo[CCHCHCHCH])(CO)* + CO*": 23, "Rh(cyclo[CCHCH(CO)CHCH])(CO)*": 1, "Rh(cyclo[CCCHCCH])(CO)2* + 2 H*": 1}, "formation_energy_eV": {"reaction": "Rh(solid) + 7 CH4(g) + 2 H2O(g) → Rh(cyclo[CCHCHCHCH])(CO)2* + 14 H2(g)", "rev-vdW-DF2": 6.62, "r²SCAN+rVV10": 7.31, "optB88-vdW": 6.6, "RPBE": 9.43, "range": "2.83 eV, 38% of their mean size (0.71 eV without RPBE)", "signs": "agree"}, "in_rev-vdW-DF2": {"bonded": "Rh to 3 Rh; C to 1 Rh (×6); C to 3 Rh", "bonds_to_the_slab_Å": {"Rh1–Rh(s)": [2.59, 2.68, 2.83], "C2–Rh(s)": [2.06], "C3–Rh(s)": [2.18], "C5–Rh(s)": [2.22], "C7–Rh(s)": [2.17], "C9–Rh(s)": [2.23], "C11–Rh(s)": [2.03, 2.06, 2.08], "C13–Rh(s)": [1.95]}, "own_bonds_Å": {"Rh1–C2": 2.01, "C2–C3": 1.49, "C3–C5": 1.44, "C5–C7": 1.48, "C2–C9": 1.48, "C7–C9": 1.44, "Rh1–O12": 2.29, "C11–O12": 1.23, "Rh1–C13": 2.0, "C13–O14": 1.18}, "bader_charge_e": -0.59, "bader_charges_e": {"Rh1": 0.43, "C2": -0.19, "C3": -0.1, "C5": -0.09, "C7": -0.08, "C9": -0.1, "C11": 0.6, "O12": -1.08, "C13": 0.83, "O14": -1.09}, "work_function_eV": {"clean": 5.42, "with_it": 5.09}, "d_band_centre_of_the_bonded_atoms_when_clean_eV": -1.77, "largest_move_of_a_slab_atom_Å": 0.21, "wavenumbers_cm-1": "60 72 101 121 157 176 204 234 246 263 312 330 349 370 380 397 404 423 463 568 614 747 767 774 781 846 869 929 984 988 1038 1095 1222 1269 1306 1333 1496 1774 3065 3066 3088 3099", "poses_and_their_eV_above_it_on_the_structures_mesh": [["Rh to 3 Rh; C to 1 Rh (×6); C to 3 Rh", 0.0], ["Rh to 2 Rh; C to 1 Rh (×6); C to 3 Rh", 0.04], ["Rh to 2 Rh; C to 1 Rh (×6); C to 3 Rh", 0.16], ["Rh to 3 Rh; C to 2 Rh; C to 1 Rh (×5); C to 3 Rh", 0.33]], "structure_Å": "Rh1 0.00 0.00 2.23; C2 -0.29 -1.98 2.01; C3 0.84 -2.94 2.16; H4 1.82 -2.64 2.53; C5 0.31 -4.27 2.25; H6 0.84 -5.12 2.68; C7 -1.16 -4.18 2.24; H8 -1.79 -4.95 2.69; C9 -1.52 -2.79 2.14; H10 -2.47 -2.37 2.47; C11 1.00 2.39 1.41; O12 0.82 2.10 2.60; C13 -1.90 0.61 2.12; O14 -2.61 0.68 3.07; Rh(s) -0.33 -1.48 0.02; Rh(s) -1.77 0.85 0.20; Rh(s) 1.04 0.85 0.02; Rh(s) 1.01 -3.85 0.19; Rh(s) -1.72 -3.83 0.17; Rh(s) -0.36 3.21 0.09; Rh(s) 2.36 3.19 0.14"}, "notes_on_the_results": {"doubts": ["It has a ligand that touches its Rh only by another atom than the usual C, which is 2.71 Å away.", "It has a ring that lies on the slab, and holds its Rh by only one carbon, so it's well on the way to splitting."]}, "run_times": ["a search for a fragment's poses with the learned potential PET-MAD (114 atoms): 1,484 s on 16 vCPUs (AMD EPYC).", "relaxations with a learned potential, and not DFT (114 atoms): 33 s on one shared H100.", "rev-vdW-DF2 relaxation of a slab, 5 runs (100 to 114 atoms): 59 to 651 s each on 16 vCPUs (AMD EPYC).", "rev-vdW-DF2 single point on a slab, with a search for lower electronic states, 4 runs (100 to 114 atoms): 47 to 1,230 s each on 16 vCPUs (AMD EPYC).", "r²SCAN+rVV10 single point on a slab, with a search for lower electronic states, 2 runs (100 to 114 atoms): 384 to 443 s each on 16 vCPUs (AMD EPYC).", "optB88-vdW single point on a slab, with a search for lower electronic states, 2 runs (100 to 114 atoms): 120 to 161 s each on 16 vCPUs (AMD EPYC).", "RPBE single point on a slab, with a search for lower electronic states, 2 runs (100 to 114 atoms): 89 to 94 s each on 16 vCPUs (AMD EPYC).", "rev-vdW-DF2 force constants of an adsorbate by finite differences in the DFT code, 3 runs (114 atoms): 1,020 to 1,154 s each on 16 vCPUs (AMD EPYC)."]}